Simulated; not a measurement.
{"formula": "Cs2CuCrS4", "space_group": "C2/c", "property": "Bader charges", "method": {"name": "r²SCAN+rVV10, with Bader's analysis of the density", "program": "our DFT code", "known_error": "In our tests on over 100 crystals, our DFT code's and VASP's mean charges of an element differed by 0.01 e in the median, and by about 0.3 e at most, in perchlorates, where our DFT code's match a calculation with all the electrons."}, "notes": ["A Bader charge is not an oxidation state: in a salt it's usually smaller, and in an alloy it also counts how the atoms share the space.", "Our own script averages the atoms' charges, and gives any maximum of the density on a bond between two like atoms of a non-metal or metalloid to those atoms.", "The remaining notes are on the crystal's structure and ground state.", "r²SCAN+rVV10 can choose the wrong magnetic order, or give one to a crystal that really has none."], "caution": "The crystal's structure or ground state is in some doubt; see the notes after the results.", "values": {"mean_charges_e": {"Cs": 0.83, "Cu": 0.54, "Cr": 1.34, "S": -0.88}, "mean_basin_volumes_Å3": {"Cs": 36.5, "Cu": 13.0, "Cr": 9.8, "S": 31.3}}, "structure": {"cell": {"a": 14.192, "b": 5.305, "c": 13.302, "beta": 118.12}, "sites": [["Cs", "8f", 0.1747, 0.2353, 0.0952], ["Cu", "4e", 0, 0.9982, 0.25], ["Cr", "4e", 0, 0.4977, 0.25], ["S", "8f", 0.0613, 0.2699, 0.6618], ["S", "8f", 0.1277, 0.268, 0.3702]], "relaxed_in": "r²SCAN+rVV10", "starting_structure": "a calculated one from the Alexandria database"}, "ground_state": {"method": "r²SCAN+rVV10", "program": "our DFT code", "energy_above_hull_meV_per_atom": 7, "magnetic_order": "antiferromagnetic"}, "notes_on_the_results": {"notes": ["The remaining notes are on the crystal's structure and ground state.", "The crystal's relaxation began in space group Fddd with 16 atoms in the primitive cell, and didn't keep that symmetry.", "Against the structure on which the magnetic orders were first compared, the lowest one's relaxation strains the crystal by up to 4.6% and shifts atoms by up to 0.78 Å.", "Calculated moments can open a gap as narrow as this crystal's in one that is really a metal, as r²SCAN's do in TaSe₂, though a real gap may also be wider."]}, "run_times": {"this_property": ["Our DFT code, r²SCAN+rVV10 single point with Bader charges (32 atoms, 180 k-points, spin-polarised): 6.8 min on 16 vCPUs (Intel Xeon)."]}}